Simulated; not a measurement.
{"formula": "IrPt3Si4", "space_group": "Pm", "property": "relaxed structure and formation energy", "method": {"name": "r²SCAN", "program": "our DFT code", "known_error": "On alloys and other crystals with few anions or none in our tests, it missed measured formation enthalpies by 0.05 eV per atom and volumes by 1.5% on average. Its competing phases and elements may have used any of our builds. Put on one zero, their energies agreed within 0.13 meV per atom in nine of ten, but about one magnetic run in fifty ended in another state."}, "notes": ["A learned potential took the relaxation's first steps, and DFT finished it. No distortion of lower symmetry was looked for, except any that an order of spins or orbitals brings, so the crystal may be unstable against one.", "The values with spin–orbit coupling rest on a further run, with no atom moved. All the others leave it out. In our tests on six compounds, our DFT code and VASP differed by 0.01 eV per atom on average in the coupling's effect on the formation energy.", "The hull is built from a list of measured and predicted phases of these elements, in the same method. Most of those were relaxed by a learned potential and then loosely by DFT, which in a few left the potential's cell as it was.", "In our tests the cohesive energies of 22 transition metals missed by 0.4 eV per atom on average, and a compound carries its elements' errors in proportion.", "The states at the Fermi level are averaged over about 0.1 eV.", "A label such as Pt1 counts that element's sites, in the structure's order.", "The formation energy is relative to fcc Ir, fcc Pt and diamond Si.", "Our list of phases has no other structure of this formula, so none was compared."], "structure": {"cell": {"a": 5.508, "b": 3.592, "c": 5.987, "beta": 90.37}, "sites": [["Ir", "1a", 0, 0, 0], ["Pt", "1a", 0.4996, 0, 0.1073], ["Pt", "1b", 0.4899, 0.5, 0.4989], ["Pt", "1b", 0.9918, 0.5, 0.6089], ["Si", "1a", 0.3135, 0, 0.7239], ["Si", "1a", 0.8245, 0, 0.3797], ["Si", "1b", 0.1668, 0.5, 0.2174], ["Si", "1b", 0.6853, 0.5, 0.8905]], "relaxed_in": "r²SCAN", "before_relaxation": {"source": "a guess, made by putting other elements into another crystal's structure, and relaxing or resizing it with learned potentials", "space_group": "Pm", "cell": {"a": 5.52, "b": 3.578, "c": 6.035, "beta": 90.5}, "sites": [["Ir", "1a", 0, 0, 0], ["Pt", "1a", 0.4995, 0, 0.0986], ["Pt", "1b", 0.4938, 0.5, 0.4961], ["Pt", "1b", 0.9952, 0.5, 0.606], ["Si", "1a", 0.3109, 0, 0.7216], ["Si", "1a", 0.8245, 0, 0.3746], ["Si", "1b", 0.1681, 0.5, 0.218], ["Si", "1b", 0.6881, 0.5, 0.8832]]}}, "values": {"formation_energy_eV_per_atom": -0.74, "energy_above_hull_meV_per_atom": 0, "cohesive_energy_eV_per_atom": 6.09, "band_gap_eV": 0.0, "states_at_fermi_level_per_eV_per_atom": 0.22, "unenhanced_sommerfeld_coefficient_mJ_per_K2_per_mol_of_atoms": 0.51, "density_g_per_cm3": 12.48, "volume_Å3_per_atom": 14.81, "magnetic_order": "none", "formation_energy_with_spin_orbit_eV_per_atom": -0.715, "band_gap_with_spin_orbit_eV": 0.0, "states_at_fermi_level_with_spin_orbit_per_eV_per_atom": 0.22, "dimensions_of_bonding": 3, "is_polar": true, "nearest_neighbours_Å": {"Pt–Si": 2.39, "Ir–Si": 2.4}, "neighbours": {"Ir": "6 Si (3 at 2.40, 1 at 2.48 and 2 at 2.58 Å) and 4 Pt (1 at 2.82, 1 at 2.83 and 2 at 2.95 Å)", "Pt1 and Pt3": "6 Si at 2.39 to 2.65 Å, 2 Ir at 2.82 to 2.95 Å and 2 Pt at 2.83 to 2.95 Å", "Pt2": "6 Si at 2.44 to 2.67 Å and 4 Pt (1 at 2.83, 1 at 2.84 and 2 at 2.95 Å)", "Si1": "1 Ir at 2.40 Å and 5 Pt (2 at 2.45, 1 at 2.51 and 2 at 2.61 Å)", "Si2": "5 Pt (1 at 2.41, 2 at 2.44 and 2 at 2.67 Å), 1 Ir at 2.48 Å and 2 Si at 2.78 Å", "Si3": "2 Ir at 2.40 Å, 4 Pt (1 at 2.44, 1 at 2.54 and 2 at 2.65 Å) and 2 Si at 2.78 Å", "Si4": "4 Pt (1 at 2.39, 2 at 2.44 and 1 at 2.57 Å) and 2 Ir at 2.58 Å"}, "shortest_distances_of_other_pairs_Å": {"Ir–Ir": 3.59}, "lowest_mixture_of_other_formulas": [{"formula": "PtSi", "space_group": "Pnma", "share_of_atoms": 0.5, "formation_energy_eV_per_atom": -0.69, "structure_is_from": "the Materials Project"}, {"formula": "IrPtSi2", "space_group": "Pmc2_1", "share_of_atoms": 0.5, "formation_energy_eV_per_atom": -0.778, "structure_is_from": "OQMD"}], "energy_above_that_mixture_meV_per_atom": -6}, "notes_on_the_results": {"notes": ["The relaxed crystal is itself among the listed phases, one built by analogy with a form of IrPt₃Ge₄.", "No lower state came from starting with parallel or opposed spins."]}, "run_times": {"relaxation_and_ground_state": ["The learned potential PET-MAD, first guess at the structure, which DFT may not use (8 atoms): 13 s on 4 vCPUs (AMD EPYC).", "Our DFT code, r²SCAN single point, 7 runs (8 atoms): from 12 s (80 k-points, spin-polarised) to 25 s (280 k-points, spin-polarised, light settings) on 4 vCPUs (AMD EPYC), summing to 2.0 min.", "Our DFT code, r²SCAN single point, 6 runs: from 15 s (8 atoms, 720 k-points) to 20 s (16 atoms, 147 k-points, spin-polarised, light settings) on 16 vCPUs (AMD EPYC), summing to 1.7 min.", "Our DFT code, r²SCAN relaxation (8 atoms, 320 k-points, 7 steps): 16 s on 16 vCPUs (AMD EPYC).", "Our DFT code, r²SCAN single point with band energies (8 atoms, 400 k-points, bands at 486 k-points): 15 s on 16 vCPUs (AMD EPYC).", "Our DFT code, r²SCAN single point with density of states (8 atoms, 180 k-points, 1,440-point k-mesh for the density of states): 11 s on 16 vCPUs (AMD EPYC).", "Our DFT code, r²SCAN+SOC single point with density of states (8 atoms, 180 k-points, 1,440-point k-mesh for the density of states): 36 s on 16 vCPUs (AMD EPYC).", "Together these used 57 vCPU-minutes."]}}